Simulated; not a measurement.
{"material": "amorphous AlGaO₃ on monolayer WS₂", "family": "amorphous insulators on monolayer channels", "design": {"channel": "WS2", "host": "Al", "guest": "Ga", "share": 0.5, "nitrogen": 0}, "what": "one cell of amorphous AlGaO₃", "formula": "Al25Ga25O75", "method": "Quenched from the melt with the learned potential PET-MAD, which also gave the vibrations, and relaxed with its cell in r²SCAN (our DFT code). The gap with vibrations is from one snapshot, so its difference from the gap at rest is noisy. A gap is at Γ. It passes over one filled level for every 20 anions, and up to as many empty ones that are spread over fewer than ten atoms. The optical permittivity is from r²SCAN in VASP.", "check_against_measurements": {"summary": "This method failed its check, against 20 barriers for holes by photoemission on MoS₂ and WS₂ of one or more layers. A change of insulator was 1.31 eV off (root mean square), where 0.5 was allowed and predicting no change gives 1.28. The values were 1.0 eV off, and the worst, one each of TiO₂ and ZnO, 2.5 eV. Three changes of channel on silica were 0.95 eV off, against 0.57. Six conduction edges by internal photoemission were from 0.4 eV too low to 1.4 eV too high. These figures are from before hydrogen was tethered to the anions in the melt. The channel's gap, which the barrier for electrons subtracts, is unchecked, as are the density, the permittivity and the bonds.", "properties": {}}, "caveats": ["By our own rule, a cell is partly crystallised if its cations' strongest Bragg peak is over half a perfect crystal's. Glassy ones have 0.15 to 0.4 of it, and some lie between.", "The hybrid's gaps of these glasses can miss those of real films by about 2 eV either way. Silica's is 9.9 eV against a measured 8.9 (Afanas'ev and Stesmans, 2000)."], "quench_ps": 15.0, "partly_crystallised": false, "density_g_cm3": 4.082, "optical_permittivity_zz": 3.074, "gap_ev": {"r2scan": 3.266, "hse06": 4.392, "dielectric_dependent_pbe0": 5.903, "dielectric_dependent_pbe0_with_vibrations": 5.781}, "cations": {"Al": {"anions_around": 4.48, "median_bond_angstrom": 1.799}, "Ga": {"anions_around": 4.48, "median_bond_angstrom": 1.884}}, "largest_force_left_ev_angstrom": 0.025, "structure_from_learned_potential": {"lattice_angstrom": [[11.404, 0.0, 0.0], [0.0, 11.404, 0.0], [0.0, 0.0, 11.404]], "sites_fractional": [["O", 0.0135, 0.8452, 0.7286], ["O", 0.8997, 0.6965, 0.5834], ["O", 0.669, 0.6753, 0.727], ["O", 0.8781, 0.0134, 0.3154], ["Al", 0.3802, 0.4475, 0.7955], ["O", 0.4002, 0.1857, 0.6338], ["Al", 0.9054, 0.1648, 0.2931], ["O", 0.0952, 0.1053, 0.1916], ["Al", 0.8141, 0.6953, 0.1402], ["O", 0.4189, 0.7424, 0.7063], ["O", 0.1934, 0.1419, 0.5034], ["O", 0.8739, 0.4574, 0.0339], ["Ga", 0.7126, 0.0273, 0.3346], ["O", 0.878, 0.7621, 0.3412], ["Al", 0.6523, 0.3076, 0.2863], ["O", 0.1069, 0.5959, 0.6523], ["Al", 0.6809, 0.7302, 0.8724], ["Al", 0.1575, 0.8666, 0.7988], ["Al", 0.2973, 0.9916, 0.9417], ["Al", 0.2455, 0.2501, 0.6044], ["Ga", 0.0187, 0.1808, 0.5531], ["Ga", 0.522, 0.6363, 0.6493], ["Ga", 0.743, 0.0237, 0.8159], ["Ga", 0.2537, 0.363, 0.1866], ["O", 0.2796, 0.967, 0.0985], ["Al", 0.4407, 0.4866, 0.0235], ["Ga", 0.9148, 0.9436, 0.6563], ["O", 0.058, 0.8503, 0.1971], ["Al", 0.7962, 0.6199, 0.6626], ["O", 0.085, 0.3657, 0.1693], ["O", 0.5196, 0.2389, 0.3504], ["Al", 0.4308, 0.8685, 0.3906], ["O", 0.9836, 0.3991, 0.7456], ["O", 0.5926, 0.5157, 0.0167], ["Ga", 0.1935, 0.62, 0.9461], ["O", 0.656, 0.0687, 0.4866], ["Ga", 0.8337, 0.3559, 0.7017], ["Al", 0.6505, 0.9216, 0.5391], ["O", 0.5036, 0.8866, 0.5294], ["O", 0.7311, 0.0748, 0.9715], ["O", 0.2904, 0.8451, 0.8792], ["O", 0.9042, 0.0562, 0.7811], ["Ga", 0.9179, 0.483, 0.8782], ["Ga", 0.7003, 0.9235, 0.0522], ["O", 0.4694, 0.4925, 0.6837], ["O", 0.3002, 0.6112, 0.4833], ["O", 0.8273, 0.8526, 0.129], ["O", 0.0877, 0.809, 0.4886], ["O", 0.1405, 0.0057, 0.88], ["O", 0.7737, 0.39, 0.8488], ["O", 0.8537, 0.2282, 0.6061], ["Al", 0.1558, 0.147, 0.3467], ["Ga", 0.4742, 0.2697, 0.5084], ["O", 0.6692, 0.4389, 0.3542], ["O", 0.2354, 0.3816, 0.754], ["O", 0.8881, 0.6183, 0.7927], ["O", 0.4619, 0.9482, 0.738], ["O", 0.1638, 0.606, 0.1044], ["O", 0.0001, 0.0192, 0.546], ["Ga", 0.1583, 0.9552, 0.5153], ["O", 0.683, 0.6539, 0.2152], ["Ga", 0.7159, 0.4202, 0.0085], ["Al", 0.4436, 0.8312, 0.8523], ["Ga", 0.6361, 0.7094, 0.3575], ["O", 0.6795, 0.8665, 0.3954], ["Ga", 0.152, 0.3362, 0.8923], ["O", 0.3393, 0.3475, 0.5103], ["O", 0.3308, 0.542, 0.9137], ["Al", 0.1078, 0.4502, 0.6685], ["O", 0.2742, 0.2275, 0.2835], ["O", 0.4578, 0.952, 0.9584], ["O", 0.4393, 0.9873, 0.2896], ["O", 0.8975, 0.2012, 0.1416], ["O", 0.6726, 0.3077, 0.125], ["O", 0.6184, 0.3191, 0.5605], ["O", 0.5752, 0.8384, 0.1204], ["Ga", 0.4164, 0.1512, 0.2626], ["O", 0.0152, 0.2119, 0.3884], ["Al", 0.9728, 0.7134, 0.4481], ["Al", 0.0453, 0.1121, 0.8201], ["Al", 0.0989, 0.6957, 0.2201], ["Ga", 0.2479, 0.4674, 0.4511], ["O", 0.7598, 0.2045, 0.3296], ["O", 0.1121, 0.7172, 0.8535], ["O", 0.6363, 0.1293, 0.7382], ["Al", 0.3762, 0.8704, 0.6263], ["Ga", 0.3922, 0.2415, 0.0003], ["O", 0.2448, 0.7441, 0.2766], ["Al", 0.2077, 0.7229, 0.4342], ["O", 0.7814, 0.4766, 0.6052], ["O", 0.4005, 0.3709, 0.1189], ["Al", 0.9151, 0.8793, 0.2524], ["O", 0.2827, 0.4846, 0.292], ["O", 0.2292, 0.9227, 0.6651], ["O", 0.1825, 0.9934, 0.3504], ["Al", 0.666, 0.4625, 0.5009], ["Ga", 0.0221, 0.4998, 0.1034], ["O", 0.7392, 0.6784, 0.0045], ["Al", 0.5805, 0.6771, 0.0771], ["O", 0.4549, 0.1347, 0.109], ["O", 0.1342, 0.3729, 0.5403], ["Ga", 0.6993, 0.1789, 0.5925], ["O", 0.7165, 0.8792, 0.8863], ["O", 0.226, 0.2733, 0.0229], ["Ga", 0.745, 0.1655, 0.0988], ["O", 0.9555, 0.6357, 0.1604], ["Ga", 0.4562, 0.9568, 0.1194], ["O", 0.0813, 0.4811, 0.9353], ["O", 0.3056, 0.8468, 0.4789], ["O", 0.3542, 0.1331, 0.877], ["Al", 0.0141, 0.6904, 0.725], ["O", 0.436, 0.6166, 0.1209], ["O", 0.6706, 0.0438, 0.1809], ["Ga", 0.4659, 0.1051, 0.76], ["Al", 0.1653, 0.9611, 0.2003], ["O", 0.0792, 0.6304, 0.3676], ["O", 0.6204, 0.6166, 0.5065], ["O", 0.4751, 0.7307, 0.3347], ["Ga", 0.3609, 0.6311, 0.2613], ["O", 0.4504, 0.3589, 0.901], ["O", 0.0305, 0.228, 0.9243], ["O", 0.7551, 0.9276, 0.6518], ["O", 0.5338, 0.7227, 0.9192], ["O", 0.1067, 0.1935, 0.6979], ["Ga", 0.0537, 0.2204, 0.0874]]}, "structure_after_r2scan": {"lattice_angstrom": [[11.213, 0.026, 0.28], [0.026, 11.573, 0.328], [0.28, 0.328, 11.357]], "sites_fractional": [["O", 0.001, 0.8354, 0.7341], ["O", 0.8998, 0.6851, 0.5869], ["O", 0.6694, 0.6858, 0.7404], ["O", 0.88, 0.0134, 0.3162], ["Al", 0.4014, 0.4352, 0.7779], ["O", 0.3919, 0.1663, 0.6272], ["Al", 0.9172, 0.1629, 0.2875], ["O", 0.0864, 0.1112, 0.2], ["Al", 0.8167, 0.6975, 0.1378], ["O", 0.412, 0.74, 0.7155], ["O", 0.1961, 0.1487, 0.498], ["O", 0.8743, 0.4733, 0.0357], ["Ga", 0.7135, 0.045, 0.3451], ["O", 0.8589, 0.7532, 0.3514], ["Al", 0.6591, 0.3186, 0.3029], ["O", 0.1172, 0.6018, 0.6298], ["Al", 0.6776, 0.7429, 0.8809], ["Al", 0.1455, 0.8568, 0.803], ["Al", 0.2774, 0.986, 0.9425], ["Al", 0.2476, 0.2447, 0.5993], ["Ga", 0.0217, 0.1785, 0.5528], ["Ga", 0.5312, 0.6543, 0.6557], ["Ga", 0.7383, 0.0328, 0.8298], ["Ga", 0.2582, 0.3644, 0.1722], ["O", 0.2662, 0.9722, 0.1012], ["Al", 0.4518, 0.5079, 0.0219], ["Ga", 0.9072, 0.9419, 0.6653], ["O", 0.0534, 0.8496, 0.2103], ["Al", 0.7892, 0.6134, 0.6712], ["O", 0.0856, 0.3685, 0.1656], ["O", 0.5254, 0.2305, 0.3466], ["Al", 0.4324, 0.868, 0.3897], ["O", 0.9919, 0.4029, 0.7353], ["O", 0.5947, 0.5026, 0.9623], ["Ga", 0.2046, 0.6075, 0.9292], ["O", 0.6505, 0.0774, 0.4988], ["Ga", 0.8387, 0.3539, 0.7065], ["Al", 0.6441, 0.9283, 0.5458], ["O", 0.4964, 0.8908, 0.5285], ["O", 0.734, 0.0867, 0.9806], ["O", 0.2768, 0.8388, 0.8901], ["O", 0.9002, 0.0554, 0.7822], ["Ga", 0.9292, 0.473, 0.8768], ["Ga", 0.7049, 0.9398, 0.0666], ["O", 0.4983, 0.4976, 0.6612], ["O", 0.3123, 0.5992, 0.4506], ["O", 0.8277, 0.8545, 0.134], ["O", 0.0797, 0.8031, 0.4805], ["O", 0.123, 0.9923, 0.8811], ["O", 0.7966, 0.3651, 0.8654], ["O", 0.8567, 0.2306, 0.6119], ["Al", 0.1597, 0.15, 0.347], ["Ga", 0.4793, 0.2497, 0.5051], ["O", 0.6404, 0.4377, 0.3858], ["O", 0.2444, 0.3882, 0.7409], ["O", 0.8889, 0.6076, 0.7935], ["O", 0.4518, 0.9458, 0.7368], ["O", 0.1676, 0.6076, 0.0901], ["O", 0.0009, 0.0185, 0.5519], ["Ga", 0.1505, 0.9414, 0.5145], ["O", 0.6834, 0.6648, 0.223], ["Ga", 0.7194, 0.4225, 0.0068], ["Al", 0.4341, 0.8352, 0.8586], ["Ga", 0.6568, 0.7235, 0.3689], ["O", 0.6801, 0.8839, 0.4001], ["Ga", 0.1596, 0.3303, 0.8786], ["O", 0.3534, 0.3463, 0.5118], ["O", 0.3512, 0.532, 0.898], ["Al", 0.1188, 0.4563, 0.6539], ["O", 0.2795, 0.2277, 0.2712], ["O", 0.4437, 0.955, 0.9547], ["O", 0.4306, 0.9904, 0.2866], ["O", 0.8983, 0.2083, 0.1364], ["O", 0.6757, 0.3216, 0.1395], ["O", 0.6082, 0.3062, 0.5767], ["O", 0.5698, 0.858, 0.1267], ["Ga", 0.4262, 0.1532, 0.2549], ["O", 0.0153, 0.2125, 0.3883], ["Al", 0.9674, 0.7053, 0.4469], ["Al", 0.0416, 0.1098, 0.8207], ["Al", 0.1069, 0.6957, 0.2131], ["Ga", 0.2582, 0.4522, 0.4341], ["O", 0.7695, 0.2113, 0.3356], ["O", 0.1186, 0.7004, 0.8345], ["O", 0.6287, 0.122, 0.748], ["Al", 0.3692, 0.8677, 0.6289], ["Ga", 0.392, 0.2391, 0.983], ["O", 0.2509, 0.7406, 0.269], ["Al", 0.205, 0.7141, 0.4315], ["O", 0.7593, 0.4726, 0.6273], ["O", 0.4041, 0.3741, 0.0872], ["Al", 0.9034, 0.8761, 0.2626], ["O", 0.2892, 0.4766, 0.2757], ["O", 0.2191, 0.9147, 0.6644], ["O", 0.1808, 0.996, 0.3558], ["Al", 0.6281, 0.4637, 0.5372], ["Ga", 0.0235, 0.5049, 0.1012], ["O", 0.7303, 0.6843, 0.0134], ["Al", 0.5807, 0.7065, 0.0966], ["O", 0.458, 0.1374, 0.0973], ["O", 0.1391, 0.3749, 0.5313], ["Ga", 0.7017, 0.1784, 0.6033], ["O", 0.7178, 0.8881, 0.9007], ["O", 0.2252, 0.2739, 0.0188], ["Ga", 0.7424, 0.1793, 0.1037], ["O", 0.9593, 0.6401, 0.1605], ["Ga", 0.4426, 0.967, 0.1148], ["O", 0.0916, 0.4729, 0.9288], ["O", 0.3021, 0.8313, 0.4809], ["O", 0.3275, 0.1258, 0.8756], ["Al", 0.014, 0.6842, 0.7124], ["O", 0.4555, 0.6126, 0.1329], ["O", 0.6716, 0.0558, 0.1922], ["Ga", 0.4537, 0.1019, 0.7651], ["Al", 0.1536, 0.9657, 0.2108], ["O", 0.0778, 0.6296, 0.3643], ["O", 0.6351, 0.6338, 0.5185], ["O", 0.4883, 0.7378, 0.3374], ["Ga", 0.374, 0.6293, 0.2806], ["O", 0.4569, 0.3123, 0.848], ["O", 0.0364, 0.2241, 0.9196], ["O", 0.7485, 0.9236, 0.6541], ["O", 0.5273, 0.7357, 0.9346], ["O", 0.1091, 0.192, 0.6957], ["Ga", 0.0591, 0.2272, 0.0837]]}, "run_times": ["r²SCAN and HSE06 on the channel in our DFT code, 2 runs (3 to 12 atoms): 22 to 28 s each on 16 vCPUs (AMD EPYC, Intel Xeon).", "melt, quench and vibrations of the glass with PET-MAD, 6 runs (125 atoms): 2,563 to 3,198 s each on 4 vCPUs (AMD EPYC).", "r²SCAN relaxation of the glass in our DFT code, 6 runs (125 atoms): 83 to 258 s each on 16 vCPUs (AMD EPYC).", "levels of the glass in our DFT code, once with HSE06 and twice with dielectric-dependent PBE0, 6 runs (125 atoms): 264 to 330 s each on 16 vCPUs (AMD EPYC).", "melt and quench of the film with PET-MAD, 16 runs (147 atoms): 2,239 to 4,071 s each on 4 vCPUs (AMD EPYC).", "relaxation of the sheet on the film with PET-MAD and D3, 16 runs (183 atoms): 421 to 1,337 s each on 4 vCPUs (AMD EPYC).", "r²SCAN+rVV10 relaxation of the stack in our DFT code, 16 runs (183 atoms): 69 to 133 s each on 16 vCPUs (AMD EPYC, Intel Xeon)."]}